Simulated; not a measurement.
{"formula": "PbSO4", "space_group": "Pnma", "property": "the electronic and static permittivities, Born charges and optical vibrations at Γ", "method": {"name": "the dielectric response, starting from the crystal as relaxed in HSEsol", "program": "our DFT code", "run_in": "HSEsol", "by_quantity": ["birefringence: HSEsol, of the electrons alone, at long wavelengths; in size", "refractive index: HSEsol, of the electrons alone, at long wavelengths"], "in_general": "Perturbation theory gives the electronic permittivity and, except in most magnets, the Born charges. Where it can't take the ground state's functional, another stands in. Harmonic vibrations give the ions' part. Against measurements, r²SCAN's electronic permittivity was typically 5% off (HSE06's 2%), at worst 31% high or 66% low, and the top frequency 3%. Across 120 crystals, r²SCAN's static permittivity was typically 4% off below 20, and 21% above. Our DFT code gives the electrons' response and force constants. A repeat uses VASP. Our own scripts take slopes where runs give only forces or Berry phases, impose symmetry and sum rules, find the modes, and apply Gonze and Lee's formulas.", "caveats": ["Our DFT code calculated the response to a field and the vibrations at Γ by perturbation theory in HSEsol, for the relaxed crystal. The force constants come from a coarser k-mesh than usual, and are corrected by the change that r²SCAN shows between the two. The field's k-mesh was a little too coarse. So the response is corrected by two thirds of the change that r²SCAN shows from that mesh to a converged one, since HSE06's electronic permittivity changed by about that share in our tests."]}, "caution": "Some of these results are doubtful; see the notes after them.", "values": {"electronic_permittivity": 3.42, "static_permittivity": null, "refractive_index": 1.849, "birefringence": 0.021, "lowest_optical_vibration_at_Γ_in_cm⁻¹": -29, "highest_vibration_at_Γ_without_the_longitudinal_shift_in_cm⁻¹": 1254, "highest_vibration_at_Γ_with_the_longitudinal_shift_in_cm⁻¹": 1266}, "structure": {"cell": {"a": 8.4, "b": 5.385, "c": 6.94}, "sites": [["Pb", "4c", 0.1955, 0.25, 0.171], ["S", "4c", 0.065, 0.25, 0.681], ["O", "4c", 0.1946, 0.25, 0.5383], ["O", "4c", 0.4081, 0.25, 0.9078], ["O", "8d", 0.0823, 0.0265, 0.8038]], "relaxed_in": "HSEsol", "starting_structure": "a measured one from the Crystallography Open Database"}, "notes_on_the_results": {"notes": ["Our DFT code calculated the response to a field and the vibrations at Γ by perturbation theory in HSEsol, for the relaxed crystal. The force constants come from a coarser k-mesh than usual, and are corrected by the change that r²SCAN shows between the two. The field's k-mesh was a little too coarse. So the response is corrected by two thirds of the change that r²SCAN shows from that mesh to a converged one, since HSE06's electronic permittivity changed by about that share in our tests. Uncorrected, its mean is 3.41.", "Electronic permittivity ε∞, with the ions held: 3.46 along a, 3.41 along b and 3.38 along c, with a mean of 3.42. Well below the gap and above the vibrations, the mean gives a refractive index of 1.849, and the birefringence is 0.021.", "Born charges in e, as means over directions: Pb +3.47 (principal values +3.18, +3.29 and +3.95), S +3.92 (principal values +3.62, +3.78 and +4.35), O1 −1.80 (principal values −2.78, −1.41 and −1.19), O2 −1.71 (principal values −2.94, −1.17 and −1.02), O3 −1.94 (principal values −2.72, −1.69 and −1.42).", "The static permittivity is too unsure to count as a result. A vibration at Γ is imaginary, at 29i cm⁻¹, so in HSEsol the crystal would distort, unless zero-point motion or heat holds it. The ions' response holds only at a minimum. Moving the atoms along the vibration at 29i cm⁻¹ would lower the space group to P2_1/c. As calculated, the static permittivity would be 34.3 along a, 132 along b and 25.3 along c, with a mean of 63.7.", "Optical vibrations at Γ, without the longitudinal shift, run from 29i to 1254 cm⁻¹, and number 69. The lowest one's kinetic energy is 74% Pb and 26% O, and the highest one's 56% O and 44% S. With the field that a long polar wave brings, the highest frequency in any direction is 1266 cm⁻¹.", "By site, the lowest vibration's kinetic energy is 74% Pb, 12% O2 and 10% O3."], "on_the_method": {"caveats": ["The static permittivity is too unsure to count as a result. A vibration at Γ is imaginary, at 29i cm⁻¹, so in HSEsol the crystal would distort, unless zero-point motion or heat holds it."]}}, "run_times": {"this_calculation": ["Our DFT code, HSEsol DFPT Γ-point phonons with their ground state (24 atoms, 12 k-points): 17 min on 16 vCPUs (AMD EPYC).", "Our DFT code, r²SCAN DFPT Γ-point phonons with their ground state, 2 runs (24 atoms): 74 s (12 k-points) and 3.0 min (36 k-points) on 16 vCPUs (AMD EPYC).", "Our DFT code, HSEsol single point (24 atoms, 12 k-points): 37 s on 16 vCPUs (AMD EPYC).", "Our DFT code, HSEsol DFPT permittivity and Born charges with their ground state (24 atoms, 12 k-points): 6.7 min on 16 vCPUs (AMD EPYC).", "Our DFT code, r²SCAN DFPT permittivity and Born charges with their ground state, 2 runs (24 atoms): 31 s (12 k-points) and 98 s (36 k-points, 144-point k-mesh for the field's response in a reduced basis) on 16 vCPUs (AMD EPYC).", "Together these used 8.1 vCPU-hours."]}}